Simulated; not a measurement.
{"formula": "Pd6CuGa2", "space_group": "P4_2/mnm", "property": "relaxed structure and formation energy", "method": {"name": "r²SCAN", "program": "dft", "known_error": "On alloys and other crystals with few anions or none in our tests, it missed measured formation enthalpies by 0.05 eV per atom and volumes by 1.5% on average. Its competing phases and elements may have used any of our builds. Put on one zero, their energies agreed within 0.13 meV per atom in nine of ten, but about one magnetic run in fifty ended in another state."}, "notes": ["A learned potential took the relaxation's first steps, and DFT finished it. No distortion of lower symmetry was looked for, except any that an order of spins or orbitals brings, so the crystal may be unstable against one.", "The hull is built from a list of measured and predicted phases of these elements, in the same method. Most of those were relaxed by a learned potential and then loosely by DFT, which in a few left the potential's cell as it was.", "In our tests the cohesive energies of 22 transition metals missed by 0.4 eV per atom on average, and a compound carries its elements' errors in proportion.", "The states at the Fermi level are averaged over about 0.1 eV.", "A label such as Pd1 counts that element's sites, in the structure's order.", "The formation energy is relative to fcc Pd (ferromagnetic in r²SCAN, unlike the real metal; the moments lower that metal by about 10 meV per Pd atom), fcc Cu and α-Ga.", "Our list of phases has no other structure of this formula, so none was compared."], "structure": {"cell": {"a": 7.903, "c": 4.106}, "sites": [["Pd", "4f", 0.3693, 0.3693, 0], ["Pd", "8i", 0.0236, 0.3236, 0], ["Cu", "2a", 0, 0, 0], ["Ga", "4g", 0.3041, 0.6959, 0]], "relaxed_in": "r²SCAN", "before_relaxation": {"source": "a calculated one from the Alexandria database", "space_group": "P4_2/mnm", "cell": {"a": 8.012, "c": 4.141}, "sites": [["Pd", "4f", 0.3687, 0.3687, 0], ["Pd", "8i", 0.023, 0.3243, 0], ["Cu", "2a", 0, 0, 0], ["Ga", "4g", 0.3044, 0.6956, 0]]}}, "values": {"formation_energy_eV_per_atom": -0.468, "energy_above_hull_meV_per_atom": 11, "cohesive_energy_eV_per_atom": 4.27, "band_gap_eV": 0.0, "states_at_fermi_level_per_eV_per_atom": 0.4, "unenhanced_sommerfeld_coefficient_mJ_per_K2_per_mol_of_atoms": 0.93, "density_g_per_cm3": 10.9, "volume_Å3_per_atom": 14.25, "magnetic_order": "none", "dimensions_of_bonding": 3, "is_polar": false, "nearest_neighbours_Å": {"Pd–Cu": 2.52, "Pd–Ga": 2.59}, "neighbours": {"Pd1": "2 Cu at 2.52 Å, 4 Ga (2 at 2.63 and 2 at 2.82 Å) and 7 Pd (2 at 2.76, 4 at 2.83 and 1 at 2.92 Å)", "Pd2": "1 Cu at 2.56 Å, 3 Ga (1 at 2.59 and 2 at 2.66 Å) and 8 Pd at 2.76 to 2.86 Å [cuboctahedron]", "Cu": "8 Pd (4 at 2.52 and 4 at 2.56 Å) and 4 Ga at 3.00 Å", "Ga": "10 Pd at 2.59 to 2.82 Å and 2 Cu at 3.00 Å"}, "lowest_mixture_of_other_formulas": [{"formula": "Pd13Ga5", "space_group": "C2/m", "share_of_atoms": 0.667, "formation_energy_eV_per_atom": -0.558, "structure_is_from": "the Materials Project"}, {"formula": "Pd6Cu5Ga", "space_group": "Cmmm", "share_of_atoms": 0.222, "formation_energy_eV_per_atom": -0.286, "structure_is_from": "OQMD"}, {"formula": "Pd4CuGa", "space_group": "Cmmm", "share_of_atoms": 0.111, "formation_energy_eV_per_atom": -0.398, "structure_is_from": "OQMD"}], "energy_above_that_mixture_meV_per_atom": 11}, "notes_on_the_results": {"notes": ["The relaxed crystal is itself among the listed phases, one from Alexandria.", "No lower state came from starting with parallel spins."]}, "run_times": {"relaxation_and_ground_state": ["The learned potential PET-MAD, first guess at the structure, which DFT may not use (18 atoms): 14 s on 4 vCPUs (Intel Xeon).", "r²SCAN single point, 5 runs (18 atoms): from 14 s (32 k-points, spin-polarised) to 58 s (350 k-points) on 4 vCPUs, summing to 3.4 min.", "r²SCAN relaxation (18 atoms, 160 k-points, 5 steps): 37 s on 4 vCPUs (Intel Xeon 6975P-C).", "r²SCAN single point with band energies (18 atoms, 180 k-points, bands at 108 k-points): 13 s on 16 vCPUs (AMD EPYC).", "Together these used 20 vCPU-minutes."]}}